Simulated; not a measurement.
{"formula": "V2O3(SeO4)2", "space_group": "C2/c", "property": "band gap under pressure", "method": {"name": "r²SCAN, from cells of slightly less and more volume with the shape and atoms relaxed, at 0 K", "program": "dft", "known_error": "In our tests of r²SCAN on nine mostly stiff crystals without moments, the gap's dE/d ln V was on average 1.0 eV from the measured one and its dE/dP 7 meV per GPa, though a soft crystal's error per GPa can be many times that."}, "notes": ["The remaining notes are on the crystal's structure and ground state.", "In our tests on thirteen oxides of pentavalent V, the gap in r²SCAN was from 13% narrower than the measured one to 30% wider, and more often wider."], "values": {"gap_slope_with_pressure_meV_per_GPa": 59.3, "gap_slope_with_log_volume_eV": -1.8, "least_direct_gap_slope_with_log_volume_eV": -1.81, "hydrostatic_bulk_modulus_GPa": 30.3}, "structure": {"cell": {"a": 15.398, "b": 5.567, "c": 9.815, "beta": 111.54}, "sites": [["V", "8f", 0.1214, 0.0863, 0.2933], ["Se", "8f", 0.1467, 0.3647, 0.5995], ["O", "4e", 0, 0.1123, 0.25], ["O", "8f", 0.0909, 0.4059, 0.1254], ["O", "8f", 0.0956, 0.1095, 0.6181], ["O", "8f", 0.1474, 0.3634, 0.4306], ["O", "8f", 0.1514, 0.1157, 0.9113], ["O", "8f", 0.2445, 0.151, 0.2805]], "relaxed_in": "r²SCAN", "starting_structure": "a calculated one from the Materials Project"}, "ground_state": {"method": "r²SCAN", "program": "dft", "energy_above_hull_meV_per_atom": 28, "band_gap_eV": 2.45, "magnetic_order": "none"}, "notes_on_the_results": {"notes": ["With 2% less and more volume (steps of 0.02 in ln V), and the shape and atoms relaxed, the pressure changes by +0.66 and −0.55 GPa, which is a bulk modulus of 30.3 GPa. Each 1% of volume changes a by 0.10%, b by 0.18% and c by 0.55%, and the angles too.", "The r²SCAN gap changes by +37 meV when squeezed and by −35 meV when stretched, so dE/d ln V is −1.80 eV and dE/dP is 59.3 meV per GPa.", "The least direct gap changes by +38 meV when squeezed and by −34 meV when stretched, so its dE/d ln V is −1.81 eV and its dE/dP is 59.6 meV per GPa."]}, "run_times": {"this_property": ["r²SCAN relaxation in a fixed cell, 7 runs (30 atoms, 108 k-points): from 29 s (2 steps) to 76 s (7 steps) on 16 vCPUs (AMD EPYC), summing to 5.5 min.", "r²SCAN single point with band energies, 3 runs (30 atoms, 30 k-points, bands at 43 k-points): 11 to 14 s each on 16 vCPUs (AMD EPYC), summing to 37 s.", "Together these used 97 vCPU-minutes."]}}